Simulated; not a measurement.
{"formula": "Ca3Cu2O5", "space_group": "Immm", "property": "dielectric response", "method": {"name": "PBEsol+U (U = 7 eV on Cu) perturbation theory, at 0 K, in its magnetic order and averaged over that order's domains", "program": "dft", "known_error": "In our tests of PBEsol on magnetic insulators, nearly all with a U, the electronic permittivity was typically 17% above the measured one (17 crystals, whose mean errors ran from 5 to 40%), and the static one typically 15% off, mostly too high, and at worst by about 43% (19, many measured at room temperature)."}, "notes": ["The indices and the reflectance, at normal incidence, hold well below the gap and above the vibrations, and the polarisability is by Clausius and Mossotti's relation. A single permittivity is a mean over directions, and the single index and the reflectance follow from the mean electronic permittivity. The principal indices are listed lowest first, and the birefringence is their spread.", "Tensors have x along a and y in the plane of a and b, and a Born tensor is that of the atom at its site's listed position, with a row for each direction of the field. An element's sites are numbered in the structure's order.", "The listed frequencies are harmonic, at Γ and transverse, with each degenerate set given once. Stability away from Γ wasn't calculated.", "The remaining notes are on the crystal's structure and ground state.", "r²SCAN can choose the wrong magnetic order, or give one to a crystal that really has none."], "caution": "Some of these results are doubtful; see the notes after them.", "structure": {"cell": {"a": 3.215, "b": 3.803, "c": 19.792}, "sites": [["Ca", "2a", 0, 0, 0], ["Ca", "4i", 0, 0, 0.1879], ["Cu", "4i", 0, 0, 0.4024], ["O", "2c", 0.5, 0.5, 0], ["O", "4i", 0, 0, 0.3046], ["O", "4j", 0.5, 0, 0.0962]], "relaxed_in": "r²SCAN", "starting_structure": "a calculated one, made by putting other elements into a structure from the Materials Project or the Crystallography Open Database and relaxing it with the learned potential PET-OMat"}, "values": {"static_permittivity": 16.5, "electronic_permittivity": 6.96, "ionic_permittivity": 9.52, "refractive_index": 2.64, "principal_refractive_indices": [2.013, 2.574, 3.193], "birefringence": 1.18, "reflectance_below_the_gap": 0.203, "electronic_polarisability_Å3_per_formula_unit": 19.1, "static_permittivity_tensor": [[15.9, 0, 0], [0, 19.9, 0], [0, 0, 13.7]], "electronic_permittivity_tensor": [[4.05, 0, 0], [0, 10.2, 0], [0, 0, 6.62]], "born_charges_e": [{"site": "Ca1", "mean": 2.24, "tensor": [[2.76, 0, 0], [0, 2.3, 0], [0, 0, 1.65]]}, {"site": "Ca2", "mean": 2.59, "tensor": [[2.42, 0, 0], [0, 2.29, 0], [0, 0, 3.06]]}, {"site": "Cu", "mean": 1.61, "tensor": [[0.32, 0, 0], [0, 2.55, 0], [0, 0, 1.95]]}, {"site": "O1", "mean": -1.78, "tensor": [[-1.58, 0, 0], [0, -1.67, 0], [0, 0, -2.1]]}, {"site": "O2", "mean": -2.36, "tensor": [[-1.78, 0, 0], [0, -1.93, 0], [0, 0, -3.38]]}, {"site": "O3", "mean": -2.07, "tensor": [[-1.55, 0, 0], [0, -3.23, 0], [0, 0, -1.42]]}], "infrared_active_frequencies_cm-1": [68, 141, 154, 163, 173, 206, 234, 252, 252, 278, 305, 342, 509, 587, 637], "permittivity_that_each_adds": [0.0, 1.28, 0.14, 0.16, 0.17, 1.53, 0.48, 2.33, 0.31, 0.12, 0.99, 0.7, 0.82, 0.05, 0.44], "other_optical_frequencies_cm-1": [91, 145, 172, 186, 209, 225, 251, 287, 314, 397, 556, 630], "highest_polar_longitudinal_frequency_cm-1": 682}, "ground_state": {"method": "r²SCAN", "program": "dft", "energy_above_hull_meV_per_atom": 4, "magnetic_order": "antiferromagnetic"}, "notes_on_the_results": {"notes": ["Perturbation theory here doesn't take r²SCAN with spin, so the crystal was relaxed again in PBEsol+U, with a U of 7 eV on Cu. These results are for that crystal, and the structure that is given is the one from which it began. The new cell is 0.8% smaller, and its gap on the k-mesh is 1.08 eV.", "Of the 9.52 that the ions add to the mean permittivity, 2.33 comes from the vibration at 252 cm⁻¹ (kinetic energy 76% O and 16% Ca), 1.53 from that at 206 cm⁻¹ (66% Ca and 24% Cu) and 1.28 from that at 141 cm⁻¹ (73% O and 26% Ca). The polar vibrations' mean frequency, weighted by what each adds and taken over inverse squares, is 223 cm⁻¹.", "The lowest optical vibration's kinetic energy is 68% O and 31% Ca, and the highest one's 85% O and 15% Cu.", "With so narrow a gap the electronic permittivity can be far off.", "Whether it has a gap depends on its magnetic state, since it is a metal in at least one other that was tried.", "The structure's symmetry forbids piezoelectricity.", "A separate calculation in HSE06, on the structure that is given, gave a mean electronic permittivity of 4.43. HSE06 was usually the nearer to measurement in our tests on magnets, so this record's electronic permittivity and indices may be too high by more than its known error says. But with so narrow a gap HSE06's can be far off too.", "The remaining notes are on the crystal's structure and ground state.", "Without a U, the gap in r²SCAN of a compound with moments on an open d shell can be several times too narrow."]}, "run_times": {"this_property": ["PBEsol+U single point, 4 runs (20 atoms, spin-polarised): from 7 s (36 k-points, light settings) to 16 s (48 k-points) on 4 vCPUs (AMD EPYC), summing to 46 s.", "PBEsol+U single point (20 atoms, 160 k-points, spin-polarised): 34 s on 16 vCPUs (Intel Xeon).", "PBEsol+U search for the lowest filling of the orbitals, 2 runs (20 atoms, 12 k-points, spin-polarised, light settings): 4 to 6 s each on 4 vCPUs (AMD EPYC).", "PBEsol+U relaxation (20 atoms, 48 k-points, spin-polarised, 6 steps): 27 s on 16 vCPUs (AMD EPYC).", "PBEsol+U single point with band energies, 4 runs (20 atoms, 160 k-points, spin-polarised): from 12 s (bands at 17 k-points) to 69 s (bands at 64 k-points) on 16 vCPUs, summing to 2.4 min.", "PBEsol+U DFPT Γ-point phonons, permittivity and Born charges with their ground state (20 atoms, 100 k-points, 448-point k-mesh for the field's response in a reduced basis, spin-polarised): 27 min on 32 vCPUs (AMD EPYC).", "Together these used 15 vCPU-hours."]}}